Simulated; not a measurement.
{"formula": "AgGaTe2", "space_group": "I-42d", "property": "relaxed structure and ground state", "method": {"name": "r²SCAN-L", "program": "VASP 6.6.1", "in_general": "The crystal is relaxed with density functional theory in VASP, a plane-wave PAW code, using r²SCAN-L, a meta-GGA functional that takes the density's Laplacian in place of the orbitals' kinetic energy, with spin. DFT starts from a learned potential's guess (PET-MAD or PET-OMat) where that lies near the starting structure, and from the starting structure too where the guess goes far. A few collinear magnetic orders are tried wherever a moment survives, and the relaxation keeps the starting symmetry unless such an order lowers it. All this is at 0 K, for perfectly ordered crystals, without zero-point energy, spin–orbit coupling, a Hubbard U or long-range dispersion forces. VASP gives the energies, forces and stresses, and our own optimiser moves the atoms and the cell, with the stress corrected for the finite cutoff. With moments it converges badly in VASP at these settings. In our tests on 16 small magnets a tenth of its runs failed, and only four crystals had a result after four or more hours on 16 CPUs. Four elements that it doesn't take here converged in it to energies that seem too low by over 0.1 eV per atom, and a compound could do the same.", "caveats": ["Spin–orbit coupling, which is left out, may narrow or close this gap. In our tests on 257 tellurides, pooled over methods from PBE and r²SCAN to hybrids and G₀W₀, it took 0.2 eV off the gap in the median, and up to 0.6.", "In our tests this functional took one or more elements, which it isn't run on, to energies that seem too low by over 0.1 eV per atom. A compound could do the same."]}, "values": {"volume_Å3_per_atom": 31.13, "density_g_per_cm3": 5.77, "formation_energy_eV_per_atom": -0.315, "band_gap_eV": 0.59, "least_direct_gap_eV": 0.59, "magnetic_order": "none"}, "structure": {"cell": {"a": 6.407, "c": 12.134}, "sites": [["Ag", "4a", 0, 0, 0], ["Ga", "4b", 0, 0, 0.5], ["Te", "8d", 0.2708, 0.25, 0.125]], "relaxed_in": "r²SCAN-L", "starting_structure": "a measured one from the Crystallography Open Database", "before_relaxation": {"space_group": "I-42d", "cell": {"a": 6.288, "c": 11.94}, "sites": [["Ag", "4a", 0, 0, 0], ["Ga", "4b", 0, 0, 0.5], ["Te", "8d", 0.26, 0.25, 0.125]]}}, "measured": ["Measured at an unlisted temperature: a = 6.288 Å and c = 11.940 Å (Hahn et al., Zeitschrift für anorganische und allgemeine Chemie, 1953; COD 1509354). The relaxed volume is 5.5% larger. In the measured cell, the relaxed fractional coordinates put every atom within 0.07 Å of its measured place."], "notes_on_the_results": {"notes": ["Relaxed AgGaTe₂: space group I-42d, 8 atoms in the primitive cell, 31.13 Å³ per atom, 5.77 g/cm³", "Neighbours: Ag has 4 Te at 2.81 Å [AgTe₄ tetrahedron, angles 107 to 115°]. Ga has 4 Te at 2.65 Å [GaTe₄ tetrahedron]. Te has 2 Ga at 2.65 Å and 2 Ag at 2.81 Å.", "Formation energy: −0.315 eV per atom, from fcc Ag (space group Fm-3m), α-Ga (space group Cmce) and trigonal Te (space group P3_121).", "Magnetism: no moments survive from a start with parallel spins.", "Band gap (r²SCAN-L): 0.59 eV, direct, at Γ. Spin–orbit coupling, which is left out, may narrow or close this gap. In our tests on 257 tellurides, pooled over methods from PBE and r²SCAN to hybrids and G₀W₀, it took 0.2 eV off the gap in the median, and up to 0.6."]}, "run_times": {"this_calculation": ["VASP, r²SCAN-L single point, 3 runs (8 atoms): from 5.2 min (3×3×3 k-mesh, spin-polarised, light settings) to 10 min (128 k-points) on 4 vCPUs (AMD EPYC), summing to 21 min.", "The learned potential PET-OMat, finite-difference Hessian to precondition DFT's relaxation (8 atoms): 7 s on 4 vCPUs (Intel Xeon).", "VASP, r²SCAN-L relaxation (8 atoms, 36 k-points, 3 steps): 4.8 min on 16 vCPUs (Intel Xeon).", "VASP, r²SCAN-L single point with band energies (8 atoms, 75 k-points, bands at 64 k-points): 2.8 min on 16 vCPUs (AMD EPYC).", "Together these used 3.4 vCPU-hours."]}}